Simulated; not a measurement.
{"stack_from_the_bottom_up": "Al-terminated CuAl2(110) | 7 atomic planes of N-terminated TiN(111) | Al-terminated CuAl2(110)", "subject": "The electrical resistance and the adhesion of a thin crystalline layer between two conductors, as at the floor of a via in a chip's wiring.", "series": ["Conductors on both sides of 7 atomic planes of N-terminated TiN(111) (what changes is the conductor, and with it the match of the lattices)", "Films of N-terminated TiN(111) between two crystals of Al-terminated CuAl2(110) (what changes is the film's thickness)", "Liners between two crystals of Al-terminated CuAl2(110) (what changes is the liner, which is one sheet, a film of about 1 nm, or a few such films)"], "method": {"structure": "Plane-wave PAW r²SCAN in our DFT code, at 0 K, with a smooth cutoff centred on 510 eV and no spin–orbit coupling. The slab has 393 atoms and 144 Å², with vacuum beyond it and a dipole correction. Its crystals share one plane lattice, at which each bulk was relaxed along the normal. Each lead's outer planes keep that bulk's spacing, and the upper ones move as one block. The rest was relaxed with 8 k-points in the plane and 0.2 eV of Gaussian smearing, without spin.", "search": "The learned potentials PET-MAD-XS and PET-MAD proposed forms, in 1,935 relaxations and short anneals. Those varied each crystal's translation and twin, and the number of each lead's atoms at its face (by whole formula units), which come from or go to its bulk. The first, independent searches ended 0.02 and 0.20 J/m² over PET-MAD's lowest, and others went on from their forms, so a lower one may well exist. r²SCAN relaxed 6 forms, and a further search followed. It held a compound lead's face at a fixed, higher count of atoms, in 6 separate runs on the same potentials, with 435 relaxations and anneals in all. Added atoms could reach further out by their own volume, but forms whose first layers mixed were set aside. Searches like the first, with that room, went on from its lowest forms for 540 more. r²SCAN relaxed 20 new forms, and the lowest of all that kept both leads' crystals whole is given. The faces, their terminations and orientation, and the repeat were chosen, and not searched. The interfaces were kept sharp, so mixing and reaction weren't tried.", "resistance": "Landauer transmission at zero bias between two semi-infinite perfect crystals, from plane-wave PAW DFT in our DFT code, in r²SCAN, PBEsol and LAK (the meta-GGA of Lebeda, Aschebrock and Kümmel), all on one structure. The junction's potential comes from a slab of 603 atoms, with about 15 Å or more of each crystal, k-points that span 38 Å or more, a Gaussian smearing of 0.1 eV and no search for lower electronic states. Each crystal's potential comes from a bulk run of its own. The plane waves fade out smoothly around 510 eV in r²SCAN, 480 eV in PBEsol and 570 eV in LAK. The conductance per area, G, is averaged over the electrons' energies at 300 K, with the atoms at rest, and is summed over 52 inequivalent k-points in r²SCAN, on a fixed mesh of 10×10. With G₁ and G₂ the perfect crystals' ballistic conductances, the specific resistance is 1/G − (1/G₁ + 1/G₂)/2, a formula that takes the arriving electrons' directions to be randomised. 1 fΩ m² is 10⁻¹⁵ Ω m².", "adhesion": "The work of adhesion parts two materials. A bare lead is left with a perfect, pure face, for which any atoms come from or go to its bulk, and a film stays on its other side. The stack has the same layers from both ends, so only its upper side was parted. Each half keeps the stack's plane lattice, and was shaken and relaxed by r²SCAN, with no search for reconstructions. The energies are single points with 12 k-points and 0.15 eV of smearing, extrapolated to none, each with a search for lower electronic states, which tries other magnetic orders in r²SCAN only. PBEsol and RPBE use r²SCAN's structures, scaled evenly to their own mean volume of the two leads."}, "checks_and_errors": {"resistance": "This method missed its lab check. On sharp joins of 27 pairs of elemental metals, the main method differed from the resistances measured in cold, mostly sputtered multilayers by a factor of 1.8 on average, with 16 too high, and several off by over threefold. A magnet counted by a quarter of the sum of its two spins' resistances. Without the 4 pairs that mix most in those samples the mean factor was 1.6. Where two pairs' measurements differ by over 75%, it ordered them rightly 83% of the time. Through a layer of h-BN it was many orders of magnitude under the one measurement, whose transferred sheet may not have been in clean contact. We found no usable measurement for a conducting liner, a residue or a compound's join. As a second code, SIESTA with TBtrans repeated 88 of our smaller junctions in PBEsol, on the same structures and by the same formula. Of those, 53 had a liner or residue, and 81 were drawn at random. It gave no result on 2 more. It hadn't finished 2 more. Our DFT code's whole resistance differed from SIESTA's by a median 1.9%, and by at most 17%.", "adhesion": "Works of adhesion missed our lab check, on 12 similar pairs, nearly all with Cu. Clean cells at 0 K differed from the measurements, most of which were made hot, by 99% of their size on average (10 too high).", "our_tests_of_these_stacks": "In 12 stacks, longer leads with refined k-points moved the resistance by under 4%, but by 9% through graphene. In eight, denser k-points moved the work by under 1%. Relaxing 4 Å more of each lead moved the work by up to 3%, and the resistance by up to 4% in six joins and by 5, 9 and 21% through three crystalline films. In 11 such stacks drawn at random, a search of twice the effort from another seed found a form over 0.01 J/m² lower once, by 0.08 J/m². The match matters more: Mo(001) | TiN(001) | Mo(001) had about three times the resistance and twice the adhesion with Mo[100] along TiN[110], atom for atom, as with their cube axes aligned, at 8:9 cells. ", "limits": "The film has no vacancies or grain boundaries, and its atoms are at rest, so it lacks a real film's own resistivity, and its resistance needn't rise with its thickness. A real liner is often amorphous, off its formula or oxidised. A small repeat has no widely spaced misfit dislocations, and fixes the crystals' orientation and strain."}, "layers_in_r²SCAN": {"lower CuAl2": {"crystal": "θ phase", "surface_cells": 7, "principal_strains_in_the_plane_percent": [0.9, 0.2], "strain_along_the_normal_percent": -0.4}, "TiN": {"crystal": "rock salt", "surface_cells": 19, "principal_strains_in_the_plane_percent": [-0.4, -1.8], "height_from_its_lowest_atom_to_its_highest_A": 7.79, "mean_and_largest_distance_of_an_atom_from_its_crystal's_site_A": [0.06, 0.2], "least_angle_between_its_closest_rows_of_metal_atoms_and_those_of_the_crystal_below_deg": 10}, "upper CuAl2": {"crystal": "θ phase", "surface_cells": 7, "principal_strains_in_the_plane_percent": [0.9, 0.2], "strain_along_the_normal_percent": -0.4, "least_angle_between_its_closest_rows_of_metal_atoms_and_those_of_the_crystal_below_deg": 10}, "atoms_added_to_the_lower_and_the_upper_lead's_perfect_face": [18, 18]}, "resistance": {"by_method": {"r²SCAN": {"specific_resistance_fOhm_m2": 5.59, "conductance_per_fOhm_m2": 0.1494, "perfect_crystal's_ballistic_conductance_per_fOhm_m2": 0.904, "percent_of_channels_reflected": 83.5, "change_in_the_resistance_on_every_other_k_point_percent": -11.2}, "PBEsol": {"specific_resistance_fOhm_m2": 5.07, "conductance_per_fOhm_m2": 0.1626, "perfect_crystal's_ballistic_conductance_per_fOhm_m2": 0.927, "percent_of_channels_reflected": 82.5, "program's_estimate_of_the_k_sum's_error_in_the_conductance_percent": 0.9}, "LAK": {"specific_resistance_fOhm_m2": 5.81, "conductance_per_fOhm_m2": 0.1442, "perfect_crystal's_ballistic_conductance_per_fOhm_m2": 0.888, "percent_of_channels_reflected": 83.8, "change_in_the_resistance_on_every_other_k_point_percent": -10.9}}, "range_across_methods_as_percent_of_their_mean": 13.5, "what_it_adds_to_a_via_of_10_by_10_nm_in_r²SCAN_ohm": 55.9}, "adhesion": {"TiN | upper CuAl2": {"work_of_adhesion_J_m2": {"r²SCAN": 3.86, "PBEsol": 4.35, "RPBE": 2.84}, "work_functions_of_the_parted_faces_in_r²SCAN_eV": {"lower half": 7.14, "upper half": 4.39}}}, "other_low_forms": [{"r²SCAN_energy_over_the_given_form_J_m2": 0.003, "r²SCAN_specific_resistance_fOhm_m2": 5.65, "doubts": ["Some of these results are doubtful; see the notes after them."], "notes_on_the_results": {"doubts": ["In r²SCAN: a crystal's potential in the slab strays from its bulk's by over 0.15 eV somewhere, so the slab may be too short."]}}], "with_copper_for_comparison": {"Cu(111) | 7 atomic planes of N-terminated TiN(111) | Cu(111)": {"specific_resistance_fOhm_m2": {"r²SCAN": 2.62, "PBEsol": 2.2, "LAK": 2.89}, "work_of_adhesion_J_m2": {"r²SCAN": 1.85, "PBEsol": 2.19, "RPBE": 0.94}}}, "bonds_and_charges_in_r²SCAN": {"lower CuAl2 | TiN": {"spacing_of_the_two_first_layers_A": 1.0, "their_ranges_of_heights_A": [0.23, 0.11], "pairs_of_the_two_materials": {"Al-N": {"shortest_A": 1.93, "within_2.3_A": {"per_nm2": 39.5, "mean_A": 1.98}}, "Al-Ti": {"shortest_A": 2.89, "within_3.19_A": {"per_nm2": 39.5, "mean_A": 2.97}}, "Cu-N": {"shortest_A": 3.03}}, "atoms_at_the_interface": {"lower CuAl2": {"Al": {"atoms": 19}}, "TiN": {"N": {"atoms": 19}}}}, "TiN | upper CuAl2": {"spacing_of_the_two_first_layers_A": 1.0, "their_ranges_of_heights_A": [0.11, 0.23], "pairs_of_the_two_materials": {"N-Al": {"shortest_A": 1.93, "within_2.3_A": {"per_nm2": 39.5, "mean_A": 1.98}}, "N-Cu": {"shortest_A": 3.02}, "Ti-Al": {"shortest_A": 2.89, "within_3.19_A": {"per_nm2": 39.5, "mean_A": 2.97}}}, "atoms_at_the_interface": {"TiN": {"N": {"atoms": 19}}, "upper CuAl2": {"Al": {"atoms": 19}}}}, "the leads' deeper relaxed planes": {"lower CuAl2": {"Al": {"atoms": 28}, "Cu": {"atoms": 14}}, "upper CuAl2": {"Al": {"atoms": 28}, "Cu": {"atoms": 14}}}}, "notes": ["The given form has 18 atoms added to each lead's perfect face. That takes diffusion, so a real interface needn't reach it. ", "In r²SCAN, PBEsol and LAK: a crystal's potential in the slab strays from its bulk's by over 0.15 eV somewhere, so the slab may be too short.", "The first layer of a lead with added atoms, whose spacing is given, ends at the widest gap in height that begins within 1 Å of its outermost atom."], "structure": {"about": "The relaxed slab. Its first 49 atoms and its next 49 are perfect crystal, which the lower and the upper lead continue.", "cell_A": [[12.8327, 0.0, 0.0], [-6.3203, 11.2337, 0.0], [0.0, 0.0, 45.0]], "atoms_A": [["Al", 7.788, 0.269, 10.725], ["Al", 6.913, 5.083, 10.725], ["Al", 6.037, 9.898, 10.725], ["Al", -1.351, 3.479, 10.725], ["Al", -2.226, 8.293, 10.725], ["Al", 3.219, 1.874, 10.725], ["Al", 2.343, 6.688, 10.725], ["Al", -1.266, 11.027, 9.372], ["Al", 4.179, 4.607, 9.372], ["Al", 3.303, 9.422, 9.372], ["Al", 8.748, 3.002, 9.372], ["Al", 7.873, 7.817, 9.372], ["Al", 0.485, 1.398, 9.372], ["Al", -0.39, 6.212, 9.372], ["Al", 5.952, 2.35, 9.372], ["Al", 5.077, 7.164, 9.372], ["Al", 10.522, 0.745, 9.372], ["Al", 9.646, 5.559, 9.372], ["Al", -4.062, 10.374, 9.372], ["Al", 1.383, 3.955, 9.372], ["Al", 0.508, 8.769, 9.372], ["Al", 3.219, 1.874, 8.019], ["Al", 2.343, 6.688, 8.019], ["Al", 7.788, 0.269, 8.019], ["Al", 6.913, 5.083, 8.019], ["Al", 6.037, 9.898, 8.019], ["Al", -1.351, 3.479, 8.019], ["Al", -2.226, 8.293, 8.019], ["Cu", -2.664, 10.7, 7.26], ["Cu", 2.781, 4.281, 7.26], ["Cu", 1.906, 9.095, 7.26], ["Cu", 7.35, 2.676, 7.26], ["Cu", 6.475, 7.491, 7.26], ["Cu", 11.92, 1.071, 7.26], ["Cu", -1.788, 5.886, 7.26], ["Cu", -0.379, 9.898, 7.26], ["Cu", 5.066, 3.479, 7.26], ["Cu", 4.19, 8.293, 7.26], ["Cu", 9.635, 1.874, 7.26], ["Cu", 8.76, 6.688, 7.26], ["Cu", 1.372, 0.269, 7.26], ["Cu", 0.496, 5.083, 7.26], ["Al", 5.503, 1.071, 6.5], ["Al", 4.628, 5.886, 6.5], ["Al", 3.752, 10.7, 6.5], ["Al", 9.197, 4.281, 6.5], ["Al", -4.511, 9.095, 6.5], ["Al", 0.934, 2.676, 6.5], ["Al", 0.059, 7.491, 6.5], ["Al", 1.666, 11.14, 34.508], ["Al", 2.541, 6.325, 34.508], ["Al", 3.417, 1.511, 34.508], ["Al", -2.028, 7.93, 34.508], ["Al", -1.153, 3.115, 34.508], ["Al", 6.235, 9.535, 34.508], ["Al", 7.11, 4.72, 34.508], ["Al", -1.068, 10.664, 35.861], ["Al", -0.193, 5.849, 35.861], ["Al", 0.683, 1.035, 35.861], ["Al", 8.071, 7.454, 35.861], ["Al", 8.946, 2.639, 35.861], ["Al", 3.501, 9.059, 35.861], ["Al", 4.377, 4.244, 35.861], ["Al", 6.15, 1.987, 35.861], ["Al", 0.705, 8.406, 35.861], ["Al", 1.581, 3.591, 35.861], ["Al", -3.864, 10.011, 35.861], ["Al", 9.844, 5.196, 35.861], ["Al", 10.72, 0.382, 35.861], ["Al", 5.275, 6.801, 35.861], ["Al", 3.417, 1.511, 37.214], ["Al", -2.028, 7.93, 37.214], ["Al", -1.153, 3.115, 37.214], ["Al", 6.235, 9.535, 37.214], ["Al", 7.11, 4.72, 37.214], ["Al", 1.666, 11.14, 37.214], ["Al", 2.541, 6.325, 37.214], ["Cu", 2.979, 3.918, 37.974], ["Cu", -2.466, 10.337, 37.974], ["Cu", -1.591, 5.523, 37.974], ["Cu", 12.118, 0.708, 37.974], ["Cu", 6.673, 7.127, 37.974], ["Cu", 7.548, 2.313, 37.974], ["Cu", 2.103, 8.732, 37.974], ["Cu", 5.264, 3.115, 37.974], ["Cu", -0.181, 9.535, 37.974], ["Cu", 0.694, 4.72, 37.974], ["Cu", -4.751, 11.14, 37.974], ["Cu", 8.957, 6.325, 37.974], ["Cu", 9.833, 1.511, 37.974], ["Cu", 4.388, 7.93, 37.974], ["Al", 5.701, 0.708, 38.733], ["Al", 0.256, 7.127, 38.733], ["Al", 1.132, 2.313, 38.733], ["Al", -4.313, 8.732, 38.733], ["Al", 9.395, 3.918, 38.733], ["Al", 3.95, 10.337, 38.733], ["Al", 4.826, 5.523, 38.733], ["N", -0.986, 8.159, 18.722], ["N", -3.71, 7.0, 18.831], ["N", 6.39, 5.761, 18.743], ["N", 3.673, 4.654, 18.795], ["N", 0.979, 3.414, 18.75], ["N", 11.098, 2.267, 18.804], ["N", 8.395, 1.077, 18.817], ["N", -0.644, 11.151, 18.726], ["N", -3.375, 9.934, 18.736], ["N", 6.79, 8.756, 18.797], ["N", 4.077, 7.557, 18.796], ["N", 1.326, 6.428, 18.81], ["N", -1.386, 5.21, 18.83], ["N", 8.744, 4.052, 18.734], ["N", 6.009, 2.826, 18.816], ["N", 3.313, 1.665, 18.814], ["N", 0.602, 0.487, 18.818], ["N", 4.39, 10.529, 18.733], ["N", 1.712, 9.361, 18.821], ["Ti", 0.667, 7.972, 20.209], ["Ti", -2.027, 6.782, 20.209], ["Ti", 8.085, 5.589, 20.197], ["Ti", 5.383, 4.435, 20.187], ["Ti", 2.645, 3.241, 20.209], ["Ti", -0.052, 2.055, 20.212], ["Ti", 10.068, 0.882, 20.206], ["Ti", 1.045, 10.935, 20.204], ["Ti", -1.676, 9.75, 20.186], ["Ti", -4.38, 8.566, 20.216], ["Ti", 5.724, 7.361, 20.198], ["Ti", 3.044, 6.189, 20.21], ["Ti", 0.311, 5.017, 20.217], ["Ti", 10.435, 3.832, 20.214], ["Ti", 7.714, 2.662, 20.195], ["Ti", 5.01, 1.467, 20.211], ["Ti", 2.295, 0.279, 20.205], ["Ti", 6.097, 10.333, 20.214], ["Ti", 3.395, 9.164, 20.207], ["N", 0.016, 9.553, 21.374], ["N", -2.691, 8.368, 21.377], ["N", 7.429, 7.183, 21.375], ["N", 4.717, 5.998, 21.385], ["N", 2.004, 4.82, 21.387], ["N", -0.708, 3.634, 21.385], ["N", 9.41, 2.456, 21.381], ["N", 6.7, 1.277, 21.376], ["N", 3.988, 0.087, 21.379], ["N", -5.046, 10.137, 21.384], ["N", 5.083, 8.952, 21.382], ["N", 2.366, 7.775, 21.374], ["N", -0.341, 6.593, 21.388], ["N", -3.057, 5.412, 21.38], ["N", 7.064, 4.228, 21.38], ["N", 4.352, 3.047, 21.372], ["N", 1.64, 1.861, 21.385], ["N", 11.76, 0.678, 21.384], ["N", 2.73, 10.733, 21.38], ["Ti", 1.706, 9.353, 22.615], ["Ti", -1.005, 8.177, 22.614], ["Ti", -3.717, 6.983, 22.618], ["Ti", 6.41, 5.805, 22.611], ["Ti", 3.689, 4.62, 22.614], ["Ti", 0.986, 3.446, 22.627], ["Ti", 11.103, 2.255, 22.622], ["Ti", 8.391, 1.078, 22.61], ["Ti", -0.643, 11.121, 22.606], ["Ti", -3.347, 9.947, 22.618], ["Ti", 6.765, 8.762, 22.622], ["Ti", 4.059, 7.584, 22.614], ["Ti", 1.347, 6.39, 22.62], ["Ti", -1.364, 5.214, 22.617], ["Ti", 8.754, 4.033, 22.614], ["Ti", 6.044, 2.854, 22.617], ["Ti", 3.331, 1.667, 22.616], ["Ti", 0.619, 0.48, 22.616], ["Ti", 4.42, 10.534, 22.618], ["N", 1.05, 10.933, 23.848], ["N", -1.662, 9.748, 23.846], ["N", -4.375, 8.57, 23.848], ["N", 5.746, 7.385, 23.858], ["N", 3.033, 6.199, 23.857], ["N", 0.326, 5.014, 23.859], ["N", 10.445, 3.835, 23.852], ["N", 7.736, 2.655, 23.848], ["N", 5.023, 1.472, 23.848], ["N", 2.311, 0.286, 23.861], ["N", 6.11, 10.339, 23.852], ["N", 3.399, 9.155, 23.853], ["N", 0.682, 7.974, 23.845], ["N", -2.024, 6.792, 23.859], ["N", 8.092, 5.615, 23.852], ["N", 5.388, 4.43, 23.849], ["N", 2.675, 3.247, 23.854], ["N", -0.038, 2.057, 23.856], ["N", 10.085, 0.878, 23.851], ["Ti", 2.74, 10.736, 25.019], ["Ti", 0.031, 9.549, 25.016], ["Ti", -2.702, 8.378, 25.022], ["Ti", 7.449, 7.207, 25.035], ["Ti", 4.723, 6.002, 25.016], ["Ti", 2.016, 4.817, 25.046], ["Ti", -0.702, 3.633, 25.028], ["Ti", 9.427, 2.451, 25.025], ["Ti", 6.714, 1.279, 25.021], ["Ti", 4.018, 0.094, 25.023], ["Ti", -5.042, 10.133, 25.046], ["Ti", 5.092, 8.978, 25.036], ["Ti", 2.367, 7.784, 25.024], ["Ti", -0.324, 6.595, 25.025], ["Ti", -3.052, 5.403, 25.026], ["Ti", 7.079, 4.233, 25.02], ["Ti", 4.368, 3.053, 25.028], ["Ti", 1.652, 1.867, 25.022], ["Ti", 11.782, 0.671, 25.038], ["N", 8.399, 1.063, 26.429], ["N", -0.638, 11.155, 26.481], ["N", -3.334, 9.914, 26.438], ["N", 6.785, 8.808, 26.492], ["N", 4.051, 7.565, 26.404], ["N", 1.327, 6.407, 26.51], ["N", -1.371, 5.208, 26.413], ["N", 8.783, 4.039, 26.501], ["N", 6.064, 2.845, 26.418], ["N", 3.352, 1.668, 26.418], ["N", 0.653, 0.508, 26.416], ["N", 4.43, 10.516, 26.498], ["N", 1.728, 9.355, 26.405], ["N", -0.984, 8.141, 26.425], ["N", -3.735, 7.009, 26.434], ["N", 6.385, 5.814, 26.438], ["N", 3.717, 4.632, 26.493], ["N", 0.987, 3.417, 26.509], ["N", 11.101, 2.257, 26.411], ["Al", 1.041, 10.894, 27.425], ["Al", 2.692, 3.221, 27.436], ["Al", -4.381, 8.577, 27.615], ["Al", 10.467, 3.822, 27.486], ["Al", 2.358, 0.249, 27.396], ["Cu", 7.489, 2.239, 29.697], ["Cu", 2.577, 6.326, 29.739], ["Cu", 2.966, 3.932, 29.685], ["Cu", -0.141, 9.553, 29.443], ["Cu", 9.008, 6.289, 29.546], ["Cu", 4.489, 7.957, 29.457], ["Cu", 2.149, 8.686, 29.511], ["Cu", 12.038, 0.707, 29.457], ["Cu", 3.32, 1.509, 29.438], ["Cu", 1.763, 11.112, 29.663], ["Cu", 0.742, 4.747, 29.739], ["Cu", -4.908, 10.941, 29.511], ["Cu", 6.788, 7.159, 29.521], ["Al", 4.07, 10.3, 30.217], ["Al", 4.897, 5.553, 30.251], ["Al", 5.669, 0.67, 30.326], ["Al", 0.24, 7.176, 30.334], ["Al", 1.095, 2.23, 30.278], ["Al", -4.342, 8.719, 30.42], ["Al", 9.41, 3.946, 30.36], ["Al", 1.211, 9.76, 31.661], ["Al", 2.112, 5.051, 31.79], ["Al", 2.868, 0.167, 31.64], ["Al", -2.483, 6.643, 31.675], ["Al", 11.232, 1.829, 31.662], ["Al", 5.831, 8.248, 31.625], ["Al", 6.606, 3.391, 31.692], ["Al", 8.455, 1.189, 31.737], ["Al", 3.098, 7.691, 31.689], ["Al", 3.858, 2.767, 31.707], ["Al", -1.552, 9.285, 31.635], ["Al", -0.714, 4.462, 31.712], ["Al", 6.627, 10.849, 31.634], ["Al", 7.567, 6.013, 31.652], ["Al", 5.687, 0.72, 33.027], ["Al", 0.249, 7.131, 33.032], ["Al", 1.136, 2.304, 33.001], ["Al", -4.329, 8.735, 33.091], ["Al", 9.405, 3.925, 33.052], ["Al", 3.977, 10.321, 33.015], ["Al", 4.831, 5.524, 32.996], ["Cu", 5.268, 3.119, 33.776], ["Cu", -0.185, 9.543, 33.752], ["Cu", 0.683, 4.709, 33.788], ["Cu", -4.76, 11.144, 33.765], ["Cu", 8.947, 6.331, 33.762], ["Cu", 9.846, 1.504, 33.766], ["Cu", 4.406, 7.927, 33.777], ["Cu", 7.553, 2.312, 33.773], ["Cu", 2.113, 8.737, 33.764], ["Cu", 2.984, 3.909, 33.787], ["Cu", -2.475, 10.336, 33.75], ["Cu", -1.598, 5.54, 33.779], ["Cu", 12.12, 0.711, 33.761], ["Cu", 6.668, 7.115, 33.76], ["Al", 5.027, 1.496, 27.478], ["Cu", -1.524, 5.56, 29.467], ["Al", 10.105, 0.858, 27.429], ["Al", 3.034, 6.208, 27.437], ["Cu", 9.797, 1.629, 29.621], ["Al", -0.078, 2.031, 27.458], ["Al", 5.43, 4.404, 27.459], ["Al", 3.421, 9.131, 27.441], ["Cu", -2.515, 10.385, 29.548], ["Al", 0.284, 5.006, 27.44], ["Al", 7.76, 2.654, 27.417], ["Cu", -1.098, 3.168, 29.519], ["Al", -1.629, 9.696, 27.415], ["Al", -2.069, 6.786, 27.387], ["Cu", 7.117, 4.632, 29.497], ["Cu", -2.075, 7.996, 29.513], ["Al", 8.052, 5.637, 27.423], ["Al", 6.17, 10.39, 27.564], ["Al", 0.7, 8.027, 27.489], ["Al", 5.748, 7.431, 27.388], ["Cu", 5.208, 3.071, 29.526], ["Al", -0.701, 3.669, 17.804], ["Al", 3.973, 0.111, 17.795], ["Al", 4.724, 5.987, 17.616], ["Al", 2.707, 10.744, 17.744], ["Al", 4.304, 3.088, 17.836], ["Cu", 11.976, 1.146, 15.544], ["Cu", -2.262, 8.3, 15.486], ["Cu", -2.655, 10.691, 15.537], ["Cu", 0.461, 5.054, 15.792], ["Cu", 4.139, 8.33, 15.683], ["Cu", 8.67, 6.667, 15.777], ["Cu", -1.826, 5.941, 15.721], ["Cu", 7.431, 2.664, 15.772], ["Cu", 3.313, 1.878, 15.79], ["Cu", -1.458, 3.51, 15.574], ["Cu", -0.428, 9.873, 15.505], ["Cu", 5.23, 3.681, 15.725], ["Cu", 6.362, 7.453, 15.723], ["Al", 9.07, 4.323, 15.02], ["Al", -4.584, 9.064, 14.972], ["Al", 0.965, 2.711, 14.912], ["Al", 0.076, 7.44, 14.902], ["Al", 5.543, 1.151, 14.961], ["Al", 4.66, 5.901, 14.81], ["Al", 3.744, 10.672, 14.871], ["Al", -0.894, 4.857, 13.575], ["Al", -1.795, 9.572, 13.441], ["Al", 3.772, 3.218, 13.591], ["Al", 2.798, 7.975, 13.557], ["Al", 8.233, 1.546, 13.563], ["Al", 7.321, 6.369, 13.612], ["Al", 0.028, -0.008, 13.545], ["Al", 11.019, 2.196, 13.495], ["Al", -2.778, 6.929, 13.543], ["Al", 2.774, 0.622, 13.523], ["Al", 1.867, 5.331, 13.595], ["Al", 1.026, 10.149, 13.523], ["Al", 6.524, 3.766, 13.599], ["Al", 5.583, 8.602, 13.585], ["Al", 0.947, 2.664, 12.208], ["Al", 0.067, 7.488, 12.202], ["Al", 5.501, 1.079, 12.236], ["Al", 4.643, 5.883, 12.141], ["Al", 3.742, 10.694, 12.181], ["Al", 9.169, 4.298, 12.22], ["Al", -4.517, 9.094, 12.233], ["Cu", 1.367, 0.265, 11.458], ["Cu", 0.5, 5.075, 11.481], ["Cu", -0.368, 9.909, 11.444], ["Cu", 5.075, 3.473, 11.468], ["Cu", 4.202, 8.287, 11.472], ["Cu", 9.624, 1.881, 11.466], ["Cu", 8.742, 6.69, 11.457], ["Cu", 11.915, 1.071, 11.46], ["Cu", -1.798, 5.88, 11.47], ["Cu", -2.669, 10.71, 11.446], ["Cu", 2.79, 4.281, 11.482], ["Cu", 1.914, 9.078, 11.454], ["Cu", 7.348, 2.673, 11.471], ["Cu", 6.48, 7.502, 11.475], ["Al", 1.636, 1.84, 17.762], ["Cu", 1.839, 9.051, 15.775], ["Al", 9.395, 2.479, 17.804], ["Al", -2.694, 8.351, 17.794], ["Cu", 9.669, 1.762, 15.592], ["Al", 6.74, 1.305, 17.775], ["Al", -5.085, 10.164, 17.768], ["Al", 9.755, 5.436, 17.786], ["Cu", 2.838, 4.234, 15.674], ["Al", 0.055, 9.56, 17.796], ["Al", 11.743, 0.672, 17.818], ["Cu", 7.746, 0.208, 15.71], ["Al", 1.965, 4.875, 17.818], ["Al", 2.41, 7.787, 17.845], ["Cu", 6.032, 9.983, 15.743], ["Cu", 2.39, 6.618, 15.71], ["Al", 5.123, 8.929, 17.808], ["Al", 7.002, 4.182, 17.677], ["Al", -0.36, 6.538, 17.75], ["Al", 7.421, 7.14, 17.848], ["Cu", 1.425, 0.309, 15.711]]}, "run_times": ["r²SCAN relaxation of a bulk crystal, in our DFT code, 2 runs (6 atoms): 15 to 16 s each on 16 vCPUs (AMD EPYC).", "r²SCAN relaxation of a bulk crystal, in our DFT code (2 atoms): 5 s on 8 vCPUs (AMD EPYC).", "r²SCAN relaxation of the bulk crystals on their common plane lattice, in our DFT code (2 atoms): 103 s on 16 vCPUs (AMD EPYC).", "search for the stack's forms with the learned potentials PET-MAD-XS and PET-MAD, 8 runs (369 to 393 atoms): 2,281 to 5,733 s each on 32 vCPUs (AMD EPYC, Intel Xeon).", "r²SCAN relaxation of the stack, in our DFT code, 26 runs (369 to 411 atoms): 61 to 290 s each on one H100.", "r²SCAN single point of a strained bulk crystal, in our DFT code, 2 runs (6 atoms): 66 to 69 s each on 16 vCPUs (AMD EPYC).", "search at one count of a lead's atoms with the learned potentials PET-MAD-XS and PET-MAD, 6 runs (357 to 411 atoms): 326 to 2,935 s each on 32 vCPUs (AMD EPYC, Intel Xeon).", "r²SCAN single point, in our DFT code, 6 runs (112 to 393 atoms): 47 to 202 s each on one H100.", "r²SCAN relaxation of one of the parted halves, in our DFT code, 2 runs (112 to 263 atoms): 15 to 72 s each on one H100.", "PBEsol relaxation of a bulk crystal, in our DFT code, 2 runs (6 atoms): 12 to 13 s each on 16 vCPUs (AMD EPYC).", "PBEsol single point, in our DFT code, 4 runs (112 to 393 atoms): 33 to 100 s each on one H100.", "RPBE relaxation of a bulk crystal, in our DFT code, 2 runs (6 atoms): 21 s each on 16 vCPUs (AMD EPYC).", "RPBE single point, in our DFT code, 4 runs (112 to 393 atoms): 30 to 127 s each on one H100.", "PBEsol single point of a strained bulk crystal, in our DFT code, 2 runs (6 atoms): 44 to 45 s each on 16 vCPUs (AMD EPYC, Intel Xeon).", "RPBE single point of a strained bulk crystal, in our DFT code, 2 runs (6 atoms): 44 to 86 s each on 16 vCPUs (AMD EPYC, AMD EPYC 9755).", "r²SCAN transmission in our DFT code, 3 runs (579 to 603 atoms): 683 to 699 s each on one H100.", "transmission in our DFT code, with no result as it passed its time limit, 3 runs: 7,204 s each on one H100.", "r²SCAN transmission in our DFT code, in which at least one calculation stopped for want of memory, 2 runs: 295 to 354 s each on 32 vCPUs (AMD EPYC 9755).", "PBEsol transmission in our DFT code, 3 runs (579 to 603 atoms): 644 to 6,640 s each on one H100.", "LAK transmission in our DFT code, 2 runs (579 to 603 atoms): 941 to 964 s each on one H100.", "LAK transmission in our DFT code, in which at least one calculation stopped for want of memory: 205 s on 32 vCPUs (AMD EPYC 9755)."]}